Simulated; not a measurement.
{"formula": "V4Mn5Fe", "space_group": "P4/mmm", "property": "magnetic ground state among collinear orders", "method": {"name": "r²SCAN", "program": "dft", "known_error": "On metals of V to Ni other than oxides and halides in our tests, it told rightly whether a magnet has a net moment or is an antiferromagnet in 82 of 96, made strong magnets' net moments 14% too large on average, and gave moments to 13 of 22 that have no magnetic order. Its competing phases and elements may have used any of our builds. Put on one zero, their energies agreed within 0.13 meV per atom in nine of ten, but about one magnetic run in fifty ended in another state."}, "notes": ["The moments are spins alone, and a site's is that within a sphere whose radius is about 0.4 of its atom's shortest bond.", "A label such as V1 counts that element's sites, in the structure's order.", "Moments that are too large can reverse the polarisation's sign, as they do in iron.", "r²SCAN puts the magnetic metals Cr, Fe and Co too low in energy beside many of their compounds, so one that has been made can seem unstable, most of all where that element is among its competing phases.", "In our tests r²SCAN made most magnetic metals' net moments too large, a few by over half. A weak moment can be several times too large, and even a large one may not be real.", "r²SCAN's large moments on V made several metals' volumes over 5% too large in our tests."], "caution": "Some of these results are doubtful; see the notes after them.", "structure": {"cell": {"a": 2.983, "c": 14.707}, "sites": [["V", "2g", 0, 0, 0.1011], ["V", "2g", 0, 0, 0.3036], ["Mn", "1c", 0.5, 0.5, 0], ["Mn", "2h", 0.5, 0.5, 0.2009], ["Mn", "2h", 0.5, 0.5, 0.3988], ["Fe", "1b", 0, 0, 0.5]], "relaxed_in": "r²SCAN", "starting_structure": "a calculated one from the Alexandria database"}, "values": {"magnetic_order": "ferrimagnetic", "kind_of_order_is_decided_in_this_method": true, "net_moment_μB_per_formula_unit": 6.97, "magnetisation_T": 0.62, "site_moments_μB": {"V1": -1.96, "V2": -1.9, "Mn1": 2.63, "Mn2": 2.61, "Mn3": 2.9, "Fe": 3.03}, "spin_polarisation_at_fermi_level_percent": -38, "list_of_orders": [{"order": "the ground state's order (spins opposed in all of the Mn3–V2 pairs at 2.53 Å, all of the Mn2–V1 pairs at 2.57 Å, none of the Fe–Mn3 pairs at 2.58 Å and all of the Fe–V2 pairs at 2.89 Å)", "energy_meV_per_magnetic_atom": 0}, {"order": "Mn opposed to V (spins opposed in all of the Mn3–V2 pairs at 2.53 Å, all of the Mn2–V1 pairs at 2.57 Å, all of the Fe–Mn3 pairs at 2.58 Å and none of the Fe–V2 pairs at 2.89 Å) (0.9 μB on Fe)", "energy_meV_per_magnetic_atom": 27}, {"order": "Mn opposed to V and Fe (spins opposed in all of the Mn3–V2 pairs at 2.53 Å, all of the Mn2–V1 pairs at 2.57 Å, all of the Fe–Mn3 pairs at 2.58 Å and none of the Fe–V2 pairs at 2.89 Å)", "energy_meV_per_magnetic_atom": 41}]}, "ground_state": {"method": "r²SCAN", "program": "dft", "energy_above_hull_meV_per_atom": 48}, "notes_on_the_results": {"notes": ["By their coarse meshes of k-points, the list's energies can be several meV off.", "The polarisation is averaged over about 0.1 eV, and is negative since it favours the minority spin.", "Spins are opposed in all of the Mn3–V2 pairs at 2.53 Å and in all of the Mn2–V1 pairs at 2.57 Å.", "This is the lowest state found from 95 collinear starts. The list's distances and energies, per V or Mn or Fe atom, are from rougher runs with fewer k-points, on the structure relaxed from parallel spins. Some spins of a parallel start turned over by themselves, so there is no relaxed parallel state to compare with. The list leaves out further states, from +63 up."]}}